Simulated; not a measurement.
{"formula": "KV2O4(IO3)3", "space_group": "Ima2", "property": "relaxed structure and ground state", "method": {"name": "optB88-vdW", "program": "VASP 6.6.1", "in_general": "The crystal is relaxed with density functional theory in VASP, a plane-wave PAW code, using optB88-vdW, a nonlocal van der Waals functional, with spin. DFT starts from a learned potential's guess (PET-MAD or PET-OMat) where that lies near the starting structure, and from the starting structure too where the guess goes far. A few collinear magnetic orders are tried wherever a moment survives, and the relaxation keeps the starting symmetry unless such an order lowers it. All this is at 0 K, for perfectly ordered crystals, without zero-point energy, spin–orbit coupling or a Hubbard U. VASP gives the energies, forces and stresses, and our own optimiser moves the atoms and the cell, with the stress corrected for the finite cutoff."}, "values": {"volume_Å3_per_atom": 14.88, "density_g_per_cm3": 4.29, "formation_energy_eV_per_atom": -1.357, "band_gap_eV": 1.51, "least_direct_gap_eV": 1.51, "magnetic_order": "none"}, "structure": {"cell": {"a": 13.875, "b": 10.252, "c": 7.95}, "sites": [["K", "4b", 0.25, 0.1097, -0.0115], ["V", "8c", 0.1286, 0.0189, 0.455], ["I", "4b", 0.25, 0.7231, 0.2162], ["I", "8c", 0.0093, 0.2495, 0.2184], ["O", "4a", 0, 0, 0.5061], ["O", "4b", 0.25, 0.5189, 0.8764], ["O", "4b", 0.25, 0.6531, 0.4266], ["O", "8c", 0.0371, 0.1545, 0.9034], ["O", "8c", 0.1001, 0.1111, 0.2496], ["O", "8c", 0.0983, 0.6571, 0.7925], ["O", "8c", 0.1487, 0.6166, 0.133], ["O", "8c", 0.153, 0.1443, 0.5755]], "relaxed_in": "optB88-vdW", "starting_structure": "a measured one from the Crystallography Open Database", "before_relaxation": {"space_group": "Ima2", "cell": {"a": 14.136, "b": 10.201, "c": 8.064}, "sites": [["K", "4b", 0.25, 0.1102, 0], ["V", "8c", 0.1285, 0.0163, 0.4576], ["I", "4b", 0.25, 0.7178, 0.2138], ["I", "8c", 0.0088, 0.2446, 0.2306], ["O", "4a", 0, 0, 0.5167], ["O", "4b", 0.25, 0.5158, 0.8722], ["O", "4b", 0.25, 0.6489, 0.4195], ["O", "8c", 0.0384, 0.1574, 0.9034], ["O", "8c", 0.0968, 0.111, 0.2551], ["O", "8c", 0.0973, 0.6564, 0.8021], ["O", "8c", 0.1522, 0.6196, 0.1287], ["O", "8c", 0.1542, 0.1411, 0.5747]]}}, "measured": ["Measured at an unlisted temperature: a = 14.136 Å, b = 10.201 Å and c = 8.064 Å (Sun et al., Journal of the American Chemical Society, 2011; COD 4105915). The relaxed volume is 2.8% smaller. In the measured cell, the relaxed fractional coordinates put every atom within 0.10 Å of its measured place. One I atom's 3 nearest O in the measured crystal lie at a mean of 1.83 Å, and in the relaxed one the same atoms lie at a mean of 1.87 Å. Either the calculation or the measurement may be at fault, since published coordinates are often much less sure than the cell."], "notes_on_the_results": {"notes": ["Relaxed KV₂O₄(IO₃)₃: space group Ima2, 38 atoms in the primitive cell, 14.88 Å³ per atom, 4.29 g/cm³", "Neighbours: K has 10 O at 2.74 to 3.57 Å [4 more O at 3.92 to 4.02 Å]. V has 6 O (1 at 1.64, 4 at 1.84 to 2.00 and 1 at 2.26 Å) [VO₆ octahedron, uneven bonds, angles 79 to 100°]. I1 and I2 have 3 O at 1.81 to 1.91 Å [IO₃ trigonal pyramid]. O1 and O2 have 2 V at 1.84 Å (133 to 154° apart). O3 and O4 have 1 I at 1.81 to 1.82 Å and 1 K at 2.74 to 3.06 Å. O5 has 1 I at 1.91 Å, 1 V at 1.93 Å (I–O–V 127°) and 1 K at 2.94 Å. O6 has 1 I at 1.86 Å and 1 V at 2.26 Å (I–O–V 137°). O7 has 1 I at 1.90 Å and 1 V at 2.00 Å (I–O–V 138°). O8 has 1 V at 1.64 Å and 2 K at 2.94 and 3.57 Å. The shortest V–V distance is 3.37 Å.", "Formation energy: −1.357 eV per atom, from bcc K (space group Im-3m), bcc V (space group Im-3m), solid I₂ (space group Cmce) and O₂ molecules.", "Magnetism: no moments survive from a start with parallel spins.", "Band gap (optB88-vdW): 1.51 eV, direct, at the zone-boundary point k = (1, 0, 0). Here k is in the reciprocal axes of the conventional cell."]}, "run_times": {"this_calculation": ["The learned potential PET-OMat, first guess at the structure, which DFT may not use (38 atoms): 9 s on 4 vCPUs (Intel Xeon).", "VASP, optB88-vdW single point, 2 runs (38 atoms): 5.5 min (16 k-points, spin-polarised, light settings) and 7.9 min (45 k-points) on 32 vCPUs.", "The learned potential PET-OMat, finite-difference Hessian to precondition DFT's relaxation (38 atoms): 17 s on 4 vCPUs (Intel Xeon).", "VASP, optB88-vdW relaxation (38 atoms, 16 k-points, 7 steps): 15 min on 32 vCPUs (Intel Xeon).", "VASP, optB88-vdW single point with band energies (38 atoms, 3×3×3 k-mesh, bands at 41 k-points): 15 min on 32 vCPUs (AMD EPYC).", "Together these used 23 vCPU-hours."]}}